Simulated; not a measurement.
{"material": "amorphous SiO₂/largely crystalline HfO₂ with an oxide layer of 50% Ag and 50% Dy", "family": "dipole layers between amorphous silica and largely crystalline hafnia", "design": {"dopant": "Ag", "codopant": "Dy", "share": 50}, "added_cations_1e14_per_cm2": {"Ag": 3.63, "Dy": 3.63}, "method": "Learned potentials made this structure. NEP89 quenched the two films, and PET-MAD relaxed them, and then, with every mass set to 25 u, melted the middle of the stack at 5000 K, held it at 3200 K for 4.5 ps, cooled it to 1400 K in 9 ps and then to 100 K, and relaxed it. r²SCAN in our DFT code at 500 eV (PAW, Γ point, dipole correction) then relaxed it for up to 12 steps, towards 0.12 eV/Å. Atoms tagged 0 stayed where the potentials put them, and those tagged 2 moved as one body. The undoped stacks' and crystalline oxides' values were calculated beforehand in our DFT code, with the same PAW files. A threshold shift is the vacuum step of a blank, which is the same stack with a layer of HfO₂, less this stack's. The learned potential is poor for open 4f shells, so it melted Y in place of Dy, and only the DFT relaxation tells the two apart. There Dy is trivalent, with its 4f electrons held in the core, so their levels are left out of the gap.", "check_against_measurements": "This method missed its check: for six elements, differences between mean shifts were 0.32 V off, where 0.25 was allowed and predicting no change gives 0.44. That supports a large change's direction, and not its size. The other quantities are unchecked. No measured shift was compared for Ag. Measured with Dy alone, in other stacks: about −0.25 V from a 1 nm cap, of which an unknown share reached the interface (Van Elshocht et al., Journal of Vacuum Science and Technology B 27, 209, 2009).", "limits": "There is no silicon channel, gate metal or fixed charge, and the layer was put at the interface by hand. The potentials have no explicit long-range electrostatics. PET-MAD's energies favour large dipoles more than r²SCAN's do, so it probably exaggerates differences between layers. The slab's free faces can set its gap. The melt's height is fixed by an assumed volume for each oxide, which the added thickness mostly repeats.", "note": "This is one small glass. Its step scatters from glass to glass by 0.6 to 1.2 V, depending on the layer, so only the mean of many is a prediction. A state's shares are as our DFT code divides it among the atoms, and another division would give other shares.", "caution": "Some of these results are doubtful; see the notes after them.", "zero_of_the_shifts": "The blank only adds HfO₂ to HfO₂, which should shift nothing, yet its vacuum step lies 0.26 ± 0.05 V from that of the stack with no layer, for an unknown cause. So the zero of these shifts is unsure by about that much, and those from the blank were mostly more negative than the measured ones.", "threshold_shift_of_all_cells_V": {"mean": -0.834, "standard_error": 0.084, "cells": 120, "mean_from_the_stack_with_no_layer": -0.566}, "r2SCAN": {"vacuum_step_hafnia_less_silica_eV": -1.603, "slab_gap_eV": 2.098, "highest_filled_state_shares": {"O": 0.39, "Si": 0.02, "Hf": 0.0, "Dy": 0.01, "Ag": 0.59}, "lowest_empty_state_shares": {"O": 0.38, "Si": 0.02, "Hf": 0.03, "Dy": 0.01, "Ag": 0.55}, "threshold_shift_V": 0.264, "largest_force_left_eV_per_angstrom": 0.101, "dopants": {"Ag": {"effective_coordination_number": 3.41, "oxygen_bond_angstrom": 2.369, "share_of_its_oxygens_on_Si": 0.85, "share_of_its_oxygens_on_Hf": 0.38}, "Dy": {"effective_coordination_number": 4.68, "oxygen_bond_angstrom": 2.209, "share_of_its_oxygens_on_Si": 0.47, "share_of_its_oxygens_on_Hf": 0.53}}, "Si_O_Si_bridges": 39, "oxygens_on_one_Si": 18, "O_O_bonds": 0}, "structure_from_the_learned_potentials": {"cell_angstrom": [10.5, 10.5, 29.0], "elements": "O Si O O O O Si O O O Si O O O Si O O Si O Si O Si O O O Si O Si Si O Si Si O O O O Si O O O O O Si O O O O O Si Si Si Si O O O O O O O O Si O O Si Si Si O O Si O Si O Hf O O O Hf Hf Hf O O O Hf Hf O O O Hf Hf O O Hf O O O O Hf O O Hf Hf Hf O O O O O O Hf O Hf O O O O O Hf O Hf Hf O Hf O Hf O O O O O O Hf O Hf O O O O O Hf Hf O O O O O Dy Ag O O Ag O Dy Ag O Dy O Dy O O Ag", "tags": "1010111101100101101110101000101111011100001000010010101001000001011011002222222111221221121211111221122211222111212121212121212122112212121112111111111111111111", "positions_angstrom": [[3.769, 7.094, 17.882], [9.276, 6.598, 8.886], [1.472, 10.03, 10.44], [2.996, 5.014, 5.169], [7.132, 1.147, 14.674], [3.054, 8.014, 14.956], [1.93, 5.262, 12.376], [7.619, 9.444, 10.28], [1.563, 6.036, 6.9], [8.65, 6.721, 10.398], [8.44, 8.244, 11.103], [9.256, 2.443, 7.454], [2.486, 1.594, 8.894], [7.477, 8.0, 12.395], [8.118, 1.306, 7.343], [5.692, 7.63, 14.096], [5.153, 5.373, 9.98], [5.619, 5.34, 8.44], [2.462, 10.182, 16.314], [2.738, 0.315, 9.902], [9.207, 3.694, 10.689], [3.418, 9.474, 7.423], [6.836, 3.746, 14.511], [8.483, 7.932, 8.368], [5.132, 7.578, 11.438], [4.455, 5.193, 5.872], [5.246, 6.572, 5.51], [1.819, 4.564, 6.237], [5.904, 8.306, 12.662], [4.248, 5.209, 7.53], [4.968, 0.772, 12.082], [0.334, 3.63, 10.347], [4.697, 1.817, 13.283], [0.48, 2.315, 11.376], [0.328, 7.123, 8.833], [7.877, 8.732, 15.783], [8.07, 7.319, 16.47], [0.968, 6.314, 13.221], [0.644, 3.569, 8.741], [4.739, 2.2, 7.586], [10.146, 8.079, 6.458], [4.772, 8.794, 6.847], [1.936, 9.171, 15.121], [6.522, 4.073, 7.921], [7.016, 1.912, 6.309], [3.622, 9.763, 9.026], [6.17, 6.789, 7.968], [6.117, 1.123, 11.011], [5.922, 2.996, 6.83], [5.887, 7.631, 6.595], [7.419, 0.563, 10.233], [8.675, 8.676, 6.942], [9.859, 8.654, 11.669], [8.685, 10.321, 6.991], [8.683, 1.094, 11.083], [0.257, 4.085, 6.134], [2.465, 3.141, 6.758], [1.116, 4.838, 11.025], [2.119, 8.528, 7.276], [7.323, 1.287, 8.757], [10.026, 3.853, 7.587], [3.101, 0.407, 6.69], [5.366, 3.873, 5.57], [4.669, 6.018, 11.405], [0.922, 7.451, 7.339], [9.326, 2.394, 11.722], [3.034, 6.261, 11.654], [9.201, 5.213, 7.987], [7.907, 2.545, 14.584], [2.516, 4.066, 13.254], [3.167, 1.871, 7.438], [7.318, 8.254, 6.104], [9.756, 2.425, 22.301], [8.401, 9.429, 23.762], [3.15, 5.925, 23.772], [8.401, 5.924, 23.763], [9.769, 5.924, 22.294], [7.099, 4.172, 23.401], [9.769, 9.426, 22.293], [4.208, 5.484, 15.76], [5.086, 0.828, 18.052], [7.131, 6.137, 19.644], [1.854, 7.674, 23.402], [7.106, 7.675, 23.393], [8.833, 6.292, 15.415], [8.342, 0.689, 21.811], [5.951, 2.427, 23.83], [4.757, 7.375, 15.776], [8.802, 7.664, 19.654], [3.093, 4.167, 21.82], [1.405, 5.378, 16.242], [1.846, 0.677, 23.409], [6.547, 6.846, 17.004], [4.534, 6.187, 20.207], [1.734, 5.958, 19.052], [7.529, 2.922, 19.223], [5.744, 7.426, 18.912], [0.698, 2.425, 23.831], [5.622, 4.172, 22.017], [6.267, 4.286, 19.835], [0.53, 4.341, 19.623], [4.516, 5.925, 22.299], [0.373, 4.172, 22.018], [5.961, 5.93, 23.821], [2.262, 3.612, 18.739], [10.366, 2.325, 20.149], [3.105, 7.677, 21.817], [5.62, 0.679, 22.017], [4.504, 2.426, 22.308], [4.958, 4.318, 18.351], [3.557, 9.876, 18.093], [9.862, 5.973, 20.251], [5.962, 9.423, 23.823], [4.428, 8.944, 19.779], [5.631, 7.676, 22.005], [9.068, 7.375, 17.752], [7.099, 0.678, 23.4], [5.066, 2.474, 20.229], [4.516, 9.427, 22.301], [0.294, 6.487, 15.136], [3.142, 2.428, 23.79], [2.78, 7.415, 19.77], [8.343, 4.166, 21.812], [9.063, 2.374, 17.839], [0.709, 5.928, 23.825], [1.862, 9.073, 19.09], [3.15, 9.428, 23.773], [7.912, 0.681, 17.997], [0.372, 0.679, 22.018], [3.091, 0.689, 21.822], [2.984, 5.105, 17.385], [2.643, 0.976, 19.002], [1.848, 4.172, 23.408], [8.393, 2.427, 23.78], [3.502, 3.05, 16.488], [0.383, 7.676, 22.008], [0.574, 8.369, 15.501], [8.356, 7.677, 21.808], [0.722, 0.447, 19.556], [3.936, 2.494, 18.465], [9.856, 9.428, 20.154], [0.708, 9.422, 23.824], [5.061, 9.063, 16.914], [9.956, 4.136, 18.088], [7.086, 8.828, 19.407], [4.631, 3.871, 14.264], [1.915, 1.745, 13.162], [0.112, 1.062, 17.83], [5.362, 9.826, 12.729], [3.826, 0.878, 15.025], [3.579, 0.742, 11.237], [6.733, 0.757, 19.738], [7.47, 5.707, 13.535], [1.74, 9.927, 13.69], [1.373, 8.578, 11.934], [8.889, 2.659, 15.897], [6.802, 10.41, 16.346], [5.222, 5.12, 12.588], [8.937, 2.646, 13.249], [1.37, 2.258, 16.275]]}, "structure_after_r2SCAN": {"cell_angstrom": [10.5, 10.5, 29.0], "elements": "O Si O O O O Si O O O Si O O O Si O O Si O Si O Si O O O Si O Si Si O Si Si O O O O Si O O O O O Si O O O O O Si Si Si Si O O O O O O O O Si O O Si Si Si O O Si O Si O Hf O O O Hf Hf Hf O O O Hf Hf O O O Hf Hf O O Hf O O O O Hf O O Hf Hf Hf O O O O O O Hf O Hf O O O O O Hf O Hf Hf O Hf O Hf O O O O O O Hf O Hf O O O O O Hf Hf O O O O O Dy Ag O O Ag O Dy Ag O Dy O Dy O O Ag", "tags": "1010111101100101101110101000101111011100001000010010101001000001011011002222222111221221121211111221122211222111212121212121212122112212121112111111111111111111", "positions_angstrom": [[3.981, 7.068, 17.739], [9.276, 6.598, 8.886], [1.498, 10.059, 10.458], [2.996, 5.014, 5.169], [7.215, 1.047, 14.483], [3.204, 7.964, 14.823], [2.029, 5.265, 12.327], [7.684, 9.455, 10.235], [1.563, 6.036, 6.9], [8.648, 6.713, 10.39], [8.514, 8.263, 11.056], [9.256, 2.443, 7.454], [2.486, 1.594, 8.894], [7.584, 8.093, 12.37], [8.118, 1.306, 7.343], [5.813, 7.597, 13.98], [5.163, 5.329, 9.97], [5.619, 5.34, 8.44], [2.67, 10.089, 16.228], [2.755, 0.328, 9.897], [9.277, 3.718, 10.707], [3.418, 9.474, 7.423], [6.924, 3.675, 14.409], [8.483, 7.932, 8.368], [5.268, 7.57, 11.334], [4.455, 5.193, 5.872], [5.246, 6.572, 5.51], [1.819, 4.564, 6.237], [5.999, 8.318, 12.571], [4.248, 5.209, 7.53], [5.022, 0.763, 12.033], [0.396, 3.657, 10.343], [4.761, 1.808, 13.224], [0.577, 2.331, 11.34], [0.328, 7.123, 8.833], [8.079, 8.647, 15.601], [8.241, 7.228, 16.283], [1.062, 6.294, 13.184], [0.644, 3.569, 8.741], [4.739, 2.2, 7.586], [10.146, 8.079, 6.458], [4.772, 8.794, 6.847], [2.08, 9.106, 15.045], [6.522, 4.073, 7.921], [7.016, 1.912, 6.309], [3.622, 9.763, 9.026], [6.17, 6.789, 7.968], [6.21, 1.126, 11.02], [5.922, 2.996, 6.83], [5.887, 7.631, 6.595], [7.487, 0.566, 10.217], [8.675, 8.676, 6.942], [9.956, 8.625, 11.576], [8.685, 10.321, 6.991], [8.79, 1.093, 11.002], [0.257, 4.085, 6.134], [2.465, 3.141, 6.758], [1.21, 4.866, 10.973], [2.119, 8.528, 7.276], [7.323, 1.287, 8.757], [10.026, 3.853, 7.587], [3.101, 0.407, 6.69], [5.366, 3.873, 5.57], [4.754, 6.03, 11.381], [0.922, 7.451, 7.339], [9.427, 2.378, 11.675], [3.13, 6.291, 11.641], [9.201, 5.213, 7.987], [7.969, 2.463, 14.478], [2.626, 4.049, 13.162], [3.167, 1.871, 7.438], [7.318, 8.254, 6.104], [10.025, 2.356, 22.094], [8.67, 9.36, 23.554], [3.42, 5.856, 23.564], [8.67, 5.855, 23.556], [10.038, 5.855, 22.087], [7.368, 4.103, 23.193], [10.038, 9.357, 22.085], [4.398, 5.46, 15.641], [5.348, 0.791, 17.869], [7.372, 6.07, 19.453], [2.123, 7.605, 23.194], [7.375, 7.606, 23.185], [8.965, 6.171, 15.238], [8.612, 0.62, 21.604], [6.22, 2.358, 23.622], [4.91, 7.347, 15.65], [9.048, 7.592, 19.445], [3.362, 4.098, 21.613], [1.615, 5.285, 16.102], [2.115, 0.608, 23.201], [6.736, 6.775, 16.842], [4.78, 6.118, 20.012], [1.965, 5.901, 18.892], [7.751, 2.833, 19.06], [5.986, 7.376, 18.749], [0.968, 2.356, 23.623], [5.891, 4.103, 21.809], [6.498, 4.226, 19.635], [0.762, 4.266, 19.427], [4.786, 5.856, 22.091], [0.642, 4.103, 21.811], [6.23, 5.861, 23.614], [2.504, 3.556, 18.582], [10.585, 2.253, 19.934], [3.374, 7.608, 21.61], [5.89, 0.61, 21.809], [4.773, 2.357, 22.1], [5.202, 4.264, 18.157], [3.819, 9.835, 17.953], [10.113, 5.912, 20.045], [6.231, 9.354, 23.615], [4.676, 8.902, 19.639], [5.9, 7.608, 21.797], [9.284, 7.27, 17.54], [7.368, 0.609, 23.193], [5.303, 2.417, 20.034], [4.785, 9.358, 22.093], [0.437, 6.422, 15.099], [3.411, 2.359, 23.582], [3.004, 7.362, 19.59], [8.612, 4.097, 21.605], [9.285, 2.287, 17.716], [0.978, 5.859, 23.618], [2.112, 9.027, 18.933], [3.419, 9.359, 23.565], [8.188, 0.566, 17.878], [0.642, 0.61, 21.81], [3.36, 0.62, 21.615], [3.199, 5.064, 17.246], [2.884, 0.936, 18.817], [2.117, 4.103, 23.2], [8.662, 2.358, 23.573], [3.727, 3.01, 16.324], [0.652, 7.607, 21.801], [0.749, 8.292, 15.494], [8.625, 7.608, 21.6], [0.97, 0.367, 19.343], [4.174, 2.445, 18.272], [10.114, 9.343, 19.945], [0.978, 9.353, 23.617], [5.316, 9.005, 16.797], [10.202, 4.057, 17.889], [7.336, 8.759, 19.224], [4.738, 3.83, 14.175], [2.004, 1.712, 13.158], [0.36, 0.981, 17.625], [5.363, 9.798, 12.659], [4.017, 0.801, 14.965], [3.637, 0.774, 11.19], [6.944, 0.69, 19.566], [7.579, 5.647, 13.353], [1.811, 9.882, 13.638], [1.459, 8.552, 11.893], [8.91, 2.533, 15.818], [7.058, 10.346, 16.212], [5.34, 5.152, 12.559], [9.056, 2.587, 13.208], [1.598, 2.193, 16.092]]}, "notes_on_the_results": {"known_limit": "Where our DFT code holds a lanthanide's 4f shell in the core, it uses pslibrary's PAW files with an added f projector. That projector was set by agreement with VASP, so a repeat in VASP isn't wholly independent. "}, "run_times": ["melt and quench of 2 cells with the learned potential PET-MAD, 64 runs (160 atoms): 2,062 to 4,887 s each on 4 vCPUs (AMD EPYC, Intel Xeon).", "r²SCAN relaxation in our DFT code, 120 runs (160 atoms): 135 to 909 s each on 16 vCPUs (AMD EPYC, Intel Xeon).", "HSE06 single point in our DFT code, 3 runs (160 atoms): 547 to 818 s each on 16 vCPUs (AMD EPYC)."]}